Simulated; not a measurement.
{"formula": "Sc2HfAlN", "space_group": "P4/mmm", "property": "Bader charges", "method": {"name": "r²SCAN, with Bader's analysis of the density", "program": "our DFT code", "known_error": "In our tests on over 100 crystals, our DFT code's and VASP's mean charges of an element differed by 0.01 e in the median, and by about 0.3 e at most, in perchlorates, where our DFT code's match a calculation with all the electrons."}, "notes": ["A Bader charge is not an oxidation state: in a salt it's usually smaller, and in an alloy it also counts how the atoms share the space.", "Our own script averages the atoms' charges, and gives any maximum of the density on a bond between two like atoms of a non-metal or metalloid to those atoms.", "Electrons between the atoms, as in an electride, count as an atom's unless the density has a maximum there.", "The values leave out spin–orbit coupling."], "values": {"mean_charges_e": {"Sc": 1.43, "Hf": 1.04, "Al": -1.82, "N": -2.08}, "mean_basin_volumes_Å3": {"Sc": 11.5, "Hf": 18.1, "Al": 30.2, "N": 13.2}}, "structure": {"cell": {"a": 4.387, "c": 4.389}, "sites": [["Sc", "2e", 0, 0.5, 0.5], ["Hf", "1a", 0, 0, 0], ["Al", "1c", 0.5, 0.5, 0], ["N", "1b", 0, 0, 0.5]], "relaxed_in": "r²SCAN", "starting_structure": "a calculated one from the Alexandria database"}, "ground_state": {"method": "r²SCAN", "program": "our DFT code", "energy_above_hull_meV_per_atom": 63, "magnetic_order": "none"}, "run_times": {"this_property": ["Our DFT code, r²SCAN single point with Bader charges (5 atoms, 1,008 k-points): 14 s on 4 vCPUs (AMD EPYC)."]}}